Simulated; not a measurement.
{"formula": "Cu3SiO4", "space_group": "I-42m", "property": "surface energy and work function", "of": {"face": "(1 1 1)", "terminations": ["O, with CuSi at 0.10 Å beneath it as cut", "O, with 2 Cu at 0.21 Å beneath it as cut"]}, "method": {"name": "r²SCAN on a slab", "program": "dft", "known_error": "In our r²SCAN tests on four faces of Fe and Ni, work functions were 0.25 to 1.0 eV too low, and Fe's mean surface energy matched measurement; other magnets' are untested."}, "notes": ["The slab was started in the crystal's magnetic order, and no other was tried at the face.", "The surface stress is rough: in our test on one face of a metal, it went from 0.8 to 1.9 N/m with the mesh and the thickness.", "The moments are sizes, for each element's outermost atoms, however deep those lie. Each is within a sphere whose radius is about 0.4 of its atom's shortest bond, so a change in that bond at the face changes the value by that alone.", "The cut breaks 15.2 Cu–O (2.03 to 2.04 Å) and 1.7 Si–O (1.64 Å) bonds per nm², for the two new faces together.", "The slab's two sides differ, so its energy and stress are their means, and any pair of numbers is in the order of the terminations.", "The slab is bare and stoichiometric. A learned potential (PET-OMat) chose its cut and starting positions, from which r²SCAN relaxed it, with its middle held. A reconstruction may have been missed, and no other thickness was tried.", "The remaining notes are on the crystal's structure and ground state.", "r²SCAN binds monovalent Cu in oxides too weakly against divalent Cu and the metal, by about 0.1 eV for each Cu atom in our test against measurement. So it makes Cu₂O unstable against CuO and Cu, though the real one is stable.", "Without a U, r²SCAN can turn an insulating oxide or halide with moments into a metal.", "r²SCAN can give a metal moments that are too large, or that the real one lacks, and can choose the wrong order."], "caution": "Some of these results are doubtful; see the notes after them.", "structure": {"cell": {"a": 4.44, "c": 8.912}, "sites": [["Cu", "2a", 0, 0, 0], ["Cu", "4d", 0, 0.5, 0.25], ["Si", "2b", 0, 0, 0.5], ["O", "8i", 0.2137, 0.2137, 0.3947]], "relaxed_in": "r²SCAN", "starting_structure": "a calculated one from the Open Quantum Materials Database", "slab": {"atoms": 56, "thickness_A": 10.4, "surface_cell": {"a": 6.28, "b": 9.96, "gamma": 108.4}}}, "values": {"mean_surface_energy_J_per_m2": 0.71, "work_function_eV": [5.27, 5.2], "mean_tensile_surface_stress_averaged_over_directions_N_per_m": 0.9, "outer_atoms_move_out_from_slab_middle_A": [{"O": -0.03}, {"O": 0.02}], "moment_within_spheres_of_topmost_atoms_μB": [{"Cu": 0.54}, {"Cu": 0.03}], "their_moment_within_spheres_in_the_crystal_μB": [{"Cu": 0.35}, {"Cu": 0.23}]}, "ground_state": {"method": "r²SCAN", "program": "dft", "energy_above_hull_meV_per_atom": 144, "magnetic_order": "ferromagnetic", "kind_of_order_is_decided_in_this_method": false}, "notes_on_the_results": {"notes": ["Relaxing moves Cu atoms by up to 1.2 Å, so the values are of a face that has rearranged, and may no longer end as it was cut.", "Relaxed in a learned potential, the crystal itself gains a little by distorting, which may have lowered this surface energy by up to 0.05 J/m².", "Another cut of this face gives 0.81 J/m², as the mean of its two sides.", "The remaining notes are on the crystal's structure and ground state.", "The magnetic order is undecided, since the lowest states are too close to rank with confidence.", "The Cu ions lie on a symmetry axis and, by a rough count from the net moment, may have their d level partly filled, and no run started from a Jahn–Teller distortion that alternates from ion to ion. So r²SCAN could have missed a gap that needs such a distortion, or an order of the orbitals or charges."]}, "run_times": {"this_property": ["The learned potential PET-OMat, first guess at the structure, which DFT may not use (8 atoms): 11 s on 4 vCPUs (Intel Xeon).", "The learned potential PET-OMat, screening and relaxations of candidate slabs, 4 runs (at most 96 atoms): from 80 s (1 face) to 11 min (12 faces) on 16 vCPUs (AMD EPYC), summing to 19 min.", "r²SCAN relaxation in a fixed cell, 6 runs (spin-polarised, cell with vacuum): from 93 s (32 atoms, 42 k-points, 6 steps) to 3.5 min (56 atoms, 36 k-points, 6 steps) on 16 vCPUs (AMD EPYC), summing to 18 min.", "r²SCAN single point, 11 runs (spin-polarised): from 27 s (8 atoms, 2,916 k-points) to 5.4 min (56 atoms, 81 k-points, cell with vacuum) on 16 vCPUs, summing to 29 min.", "Together these used 18 vCPU-hours.", "These runs were for 6 cuts of its faces together."]}}